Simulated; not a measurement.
{"formula": "Ba2ZnTeO6", "space_group": "Fm-3m", "property": "Seebeck coefficient against doping and temperature", "of": {"carriers": "holes"}, "method": {"name": "Boltzmann equation at a constant relaxation time, on HSE06's bands with spin–orbit coupling, as our own script fitted them to its levels and r²SCAN's", "program": "The DFT code and BoltzTraP2 26.3.1"}, "notes": ["BoltzTraP2 interpolated the bands from 71 k-points that symmetry leaves distinct, and misses further points near the edges by about 1 meV.", "Each mass is that of one parabolic band with as many holes and the same conductivity or Seebeck coefficient.", "While one sign of carrier conducts, the coefficient depends on how the relaxation time changes with energy, and not on its length. The second set of values has scattering in proportion to the density of states, which in doped crystals missed measurements by more, nearly always falling short, and sometimes had the wrong sign.", "Doping only moves the Fermi level in the static crystal's bands, which is crude at 10²¹ per cm³. Phonon drag and polarons are left out, and whether the crystal can be so doped or so heated isn't calculated.", "The remaining notes are on the crystal's structure and ground state.", "The gap of an oxide of Zn, Cd, In or tetravalent Sn in r²SCAN is often half the real one."], "caution": "Some of these results are doubtful; see the notes after them.", "structure": {"cell": {"a": 8.148}, "sites": [["Ba", "8c", 0.25, 0.25, 0.25], ["Zn", "4a", 0, 0, 0], ["Te", "4b", 0.5, 0.5, 0.5], ["O", "24e", 0.2617, 0, 0]], "relaxed_in": "r²SCAN", "starting_structure": "a calculated one from the Materials Project"}, "values": {"net_doping_per_cm3": [1e+18, 1e+19, 1e+20, 1e+21], "seebeck_coefficient_microvolt_per_K": {"300 K": [739, 540, 344, 159], "600 K": [816, 618, 420, 225], "900 K": [856, 658, 460, 263]}, "seebeck_coefficient_with_scattering_by_density_of_states_microvolt_per_K": {"300 K": [666, 468, 276, 118], "600 K": [768, 570, 373, 184], "900 K": [817, 618, 420, 226]}, "conductivity_over_relaxation_time_1e18_per_ohm_m_s": {"300 K": [0.013, 0.13, 1.3, 12], "600 K": [0.011, 0.11, 1.1, 10], "900 K": [0.0092, 0.092, 0.91, 8.8]}, "fermi_level_below_the_valence_band_top_eV": {"300 K": [-0.15, -0.09, -0.03, 0.04], "600 K": [-0.37, -0.25, -0.13, 0.0], "900 K": [-0.6, -0.43, -0.25, -0.06]}, "conductivity_mass_in_electron_masses": {"300 K": [2.1, 2.1, 2.2, 2.3], "600 K": [2.6, 2.6, 2.6, 2.7], "900 K": [3.1, 3.1, 3.1, 3.2]}, "seebeck_mass_in_electron_masses": {"300 K": [6.7, 6.7, 6.7, 6.7], "600 K": [6.1, 6.1, 6.1, 5.9], "900 K": [5.5, 5.5, 5.5, 5.4]}, "highest_power_factor_over_relaxation_time_1e10_W_per_m_K2_s": {"300 K": 31, "600 K": 53, "900 K": 61}, "doping_at_that_power_factor_per_cm3": {"300 K": 1e+21, "600 K": 1e+21, "900 K": 1e+21}, "seebeck_coefficient_at_that_power_factor_microvolt_per_K": {"300 K": 159, "600 K": 225, "900 K": 263}, "gap_of_these_bands_eV": 2.62}, "ground_state": {"method": "r²SCAN", "program": "dft", "energy_above_hull_meV_per_atom": 0, "magnetic_order": "none"}, "notes_on_the_results": {"notes": ["The bands are r²SCAN's, corrected by a fit to HSE06's own levels at 52 k-points. Near the edges the fit misses a point that is left out of it by about 4 meV, on average.", "The bands have a gap of 2.62 eV, against a gap of 1.56 eV in r²SCAN with spin–orbit coupling.", "Within 0.3 eV of their top, the valence bands have maxima at Γ (one valley, shared by 2 bands) and at Γ (one valley, 0.02 eV lower).", "The highest power factor is sought among the dopings of 10¹⁷ to 10²¹ per cm³ that give the coefficient the carriers' own sign, and leave the Fermi level within 0.5 eV of the gap. At 300, 600 and 900 K it is still rising at one of those limits."], "on_the_method": {"known_error": "In our only tests with gaps over 1 eV in r²SCAN, on three oxides and TiCoSb, whose gaps reach 2.2 eV, it fell short of all 14 measured coefficients, typically by a third."}}, "run_times": {"this_property": ["r²SCAN+SOC single point with band energies, 3 runs (10 atoms, 4×4×4 k-mesh): from 13 s (bands at 10 k-points) to 17 s (bands at 20 k-points) on 4 vCPUs (AMD EPYC), summing to 43 s.", "r²SCAN+SOC single point with band energies (10 atoms, 4×4×4 k-mesh, bands at 72 k-points): 13 s on 16 vCPUs (AMD EPYC).", "Gaussian-process model of a hybrid's correction to the bands, 3 runs: 1 to 2 s each on 4 vCPUs (Intel Xeon), summing to 5 s.", "HSE06+SOC single point with band energies, 2 runs (10 atoms, 3×3×3 k-mesh, light settings): 47 s (bands at 20 k-points) and 82 s (bands at 28 k-points) on 16 vCPUs (AMD EPYC).", "BoltzTraP2, band interpolation and Boltzmann transport (10 atoms, 10 bands, 71 irreducible k-points): 6 s on 4 vCPUs (Intel Xeon).", "BoltzTraP2, band interpolation and search for valleys (10 atoms, 10 bands, 71 irreducible k-points): 3 s on 4 vCPUs (Intel Xeon).", "Together these used 42 vCPU-minutes."]}}